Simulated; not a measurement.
{"formula": "K2Mn3(SO4)3(OH)2·2H2O", "space_group": "Cmc2_1", "property": "relaxed structure and formation energy", "method": {"name": "r²SCAN+U (U = 1.7 eV on Mn)", "program": "dft", "known_error": "On oxides and halides with a U in our tests, it missed measured formation enthalpies by 0.03 eV per atom and volumes by 1% on average. Its competing phases and elements may have used any of our builds. Put on one zero, their energies agreed within 0.13 meV per atom in nine of ten, but about one magnetic run in fifty ended in another state."}, "notes": ["A learned potential took the relaxation's first steps, and DFT finished it. No distortion of lower symmetry was looked for, except any that an order of spins or orbitals brings, so the crystal may be unstable against one.", "The hull is built from a list of measured and predicted phases of these elements, in the same method. Most of those were relaxed by a learned potential and then loosely by DFT, which in a few left the potential's cell as it was.", "The energies of the metals with a U, and of O₂, F₂ and Cl₂, each have a shift that is fitted to measured formation enthalpies.", "The formation energy leaves out zero-point energy, which matters with so much hydrogen.", "A label such as Mn1 counts that element's sites, in the structure's order.", "The formation energy is relative to bcc K, Mn's fitted energy, H₂ molecules, orthorhombic S₈ and O₂'s fitted energy.", "Our list of phases has no other structure of this formula, so none was compared.", "In our tests on oxides of divalent Mn or Ni, the gap in r²SCAN with a U was mostly too narrow, by up to 1.8 eV.", "r²SCAN+U can choose the wrong magnetic order, or give one to a crystal that really has none."], "caution": "Some of these results are doubtful; see the notes after them.", "structure": {"cell": {"a": 18.069, "b": 7.731, "c": 9.936}, "sites": [["K", "8b", 0.1924, 0.0452, 0], ["Mn", "4a", 0, 0.1949, 0.2662], ["Mn", "8b", 0.0888, 0.4643, 0.5504], ["H", "4a", 0, 0.1956, 0.5185], ["H", "4a", 0, 0.4748, 0.7653], ["H", "8b", 0.091, 0.1708, 0.7104], ["H", "8b", 0.17, 0.2538, 0.7166], ["S", "4a", 0, 0.1839, 0.9391], ["S", "8b", 0.1786, 0.3002, 0.276], ["O", "4a", 0, 0.0651, 0.056], ["O", "4a", 0, 0.0835, 0.8109], ["O", "4a", 0, 0.3023, 0.4672], ["O", "4a", 0, 0.4528, 0.1861], ["O", "8b", 0.0672, 0.2928, 0.9404], ["O", "8b", 0.1217, 0.1609, 0.2683], ["O", "8b", 0.1281, 0.2289, 0.6558], ["O", "8b", 0.1605, 0.4224, 0.385], ["O", "8b", 0.1818, 0.3922, 0.1446], ["O", "8b", 0.2508, 0.2199, 0.3051]], "relaxed_in": "r²SCAN+U (U = 1.7 eV on Mn)", "before_relaxation": {"source": "a calculated one from the Materials Project", "space_group": "Cmc2_1", "cell": {"a": 18.331, "b": 7.899, "c": 10.133}, "sites": [["K", "8b", 0.1935, 0.0449, 0], ["Mn", "4a", 0, 0.1924, 0.2646], ["Mn", "8b", 0.0884, 0.47, 0.5464], ["H", "4a", 0, 0.1996, 0.5127], ["H", "4a", 0, 0.4816, 0.7605], ["H", "8b", 0.0951, 0.1794, 0.7025], ["H", "8b", 0.1744, 0.2552, 0.7058], ["S", "4a", 0, 0.1828, 0.9369], ["S", "8b", 0.1774, 0.3009, 0.2764], ["O", "4a", 0, 0.0694, 0.0549], ["O", "4a", 0, 0.0808, 0.8126], ["O", "4a", 0, 0.3065, 0.4635], ["O", "4a", 0, 0.4478, 0.1811], ["O", "8b", 0.0667, 0.2911, 0.9369], ["O", "8b", 0.1214, 0.1629, 0.2727], ["O", "8b", 0.1319, 0.2324, 0.6458], ["O", "8b", 0.1606, 0.4231, 0.3836], ["O", "8b", 0.179, 0.3892, 0.1454], ["O", "8b", 0.25, 0.2241, 0.3024]]}}, "values": {"formation_energy_eV_per_atom": -1.722, "energy_above_hull_meV_per_atom": 0, "band_gap_eV": 4.0, "gap_is_direct": true, "least_direct_gap_eV": 4.0, "density_g_per_cm3": 2.88, "volume_Å3_per_atom": 11.57, "magnetic_order": "ferrimagnetic", "kind_of_order_is_decided_in_this_method": false, "net_moment_μB_per_formula_unit": 5.0, "dimensions_of_bonding": 3, "is_polar": true, "nearest_neighbours_Å": {"H–O": 0.97, "S–O": 1.47, "Mn–O": 2.12, "K–O": 2.85}, "neighbours": {"K": "11 O (9 at 2.85 to 3.09 and 2 at 3.48 to 3.52 Å) [2 more O at 3.84 to 3.88 Å]", "Mn1 and Mn2": "6 O at 2.12 to 2.32 Å [MnO₆ octahedron, angles 76 to 101°]", "H1 and H3": "1 O at 0.97 Å, facing 1 O at 2.04 to 2.05 Å (O–H···O 159 to 169°)", "H2": "1 O at 0.97 Å, facing 2 O at 2.55 Å (O–H···O 151°)", "H4": "1 O at 0.99 Å, facing 1 O at 1.69 Å (O–H···O 172°)", "S1 and S2": "4 O at 1.47 to 1.49 Å", "O1": "1 S at 1.48 Å, 1 Mn at 2.32 Å (S–O–Mn 116°) and 2 K at 3.52 Å", "O2": "1 S at 1.49 Å and 1 Mn at 2.20 Å (S–O–Mn 133°)", "O3 and O4": "1 H at 0.97 Å and 3 Mn at 2.15 to 2.20 Å", "O5 and O8": "1 S at 1.47 to 1.48 Å, 1 Mn at 2.12 to 2.21 Å (S–O–Mn 129 to 144°) and 1 K at 2.90 to 3.02 Å", "O6 and O9": "1 S at 1.49 Å, 1 Mn at 2.21 to 2.22 Å (S–O–Mn 125 to 127°) and 2 K at 2.94 to 3.09 Å", "O7": "2 H at 0.97 and 0.99 Å (106° apart), 1 Mn at 2.22 Å and 1 K at 2.87 Å", "O10": "1 S at 1.47 Å and 2 K at 2.85 and 3.01 Å"}, "shortest_distances_of_other_pairs_Å": {"Mn–Mn": 3.21, "K–S": 3.39, "K–Mn": 3.99}, "lowest_mixture_of_other_formulas": [{"formula": "K2Mn(SO4)2·2H2O", "space_group": "P-1", "share_of_atoms": 0.633, "formation_energy_eV_per_atom": -1.728, "structure_is_from": "the Materials Project"}, {"formula": "Mn2(SO4)(OH)2", "space_group": "C2/c", "share_of_atoms": 0.367, "formation_energy_eV_per_atom": -1.705, "structure_is_from": "the Materials Project"}], "energy_above_that_mixture_meV_per_atom": -2}, "notes_on_the_results": {"notes": ["Through its 6 O, Mn1 shares corners with 4 Mn (Mn–O–Mn 120 to 125°) and 4 S. Through its 6 O, Mn2 shares an edge with 1 Mn, and corners with 2 Mn (Mn–O–Mn 120 to 125°) and 3 S. Through its 4 O, S1 shares corners with 4 Mn. Through its 4 O, S2 shares corners with 3 Mn. That count leaves out K.", "The relaxed crystal is itself among the listed phases, one from the Materials Project, and the Materials Project or the COD lists a sample in its space group.", "The magnetic order is undecided, since the lowest states are too close to rank with confidence.", "The gap depends on the order: in r²SCAN+U and on the same k-points, another state, with opposed spins and no net moment, has a gap that is 0.05 eV wider.", "Occupations of the d shells' natural orbitals, out of 1 for each spin, with U = 1.7 eV on Mn: Mn1, majority 1.00 × 3, 0.99 × 2 and minority 0.09, 0.08, 0.02 × 2, 0.01; Mn2, majority 1.00 × 3, 0.99 × 2 and minority 0.09, 0.08, 0.02 × 3.", "The band gap is direct, at Γ. Both edges of the gap belong to the majority spin. The valence bands are as high at the zone-boundary point k = (0.5, 0.5, 0), to within 0.01 eV. Here k is in the reciprocal axes of the conventional cell."]}, "run_times": {"relaxation_and_ground_state": ["The learned potential PET-OMat, first guess at the structure, which DFT may not use (60 atoms): 16 s on 4 vCPUs (AMD EPYC).", "r²SCAN+U single point, 28 runs (spin-polarised): from 20 s (60 atoms, 3×3×3 k-mesh, light settings) to 86 s (120 atoms, 36 k-points) on 16 vCPUs, summing to 18 min.", "r²SCAN+U relaxation (60 atoms, 3×3×3 k-mesh, spin-polarised, 7 steps): 58 s on 16 vCPUs (AMD EPYC).", "r²SCAN+U single point with band energies, 2 runs (60 atoms, 72 k-points, spin-polarised): 54 s (bands at 15 k-points) and 1.7 min (bands at 35 k-points) on 16 vCPUs (AMD EPYC).", "Together these used 5.7 vCPU-hours."]}}